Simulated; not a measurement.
{"material": "amorphous La₅₃Al₄₁Zr₆ oxide", "nominal_atomic_percent": {"Al": 16.21, "La": 20.95, "O": 60.47, "Zr": 2.37}, "how_its_cells_were_made": "The learned potential PET-MAD-S 1.6 cooled 6 melts of about 100 atoms (starting temperature 3200 to 4200 K) at 71 to 92 K/ps, with its pressure corrected to DFT's, to 45% of their starting temperature, and then to 300 K in a few ps. VASP, in r²SCAN+rVV10 without spin, then relaxed each glass's atoms and volume at 0 K. Springs kept the hot anions from pairing. So fast a quench leaves more disorder than a real glass has, and the composition may really crystallise or unmix.", "cell": "Number 6 of 6. One cell's values scatter about the glass's.", "atoms_in_the_cell": {"Al": 17, "La": 21, "O": 61, "Zr": 2}, "structure": {"method": "A learned potential's quench, last relaxed in r²SCAN+rVV10 by our DFT code.", "cubic_cell_side_angstrom": 11.412, "positions_angstrom": {"Al": [[9.1, 6.05, 8.77], [0.42, 1.73, 5.87], [2.7, 8.06, 10.84], [10.83, 5.5, 0.21], [11.02, 7.43, 2.8], [8.82, 1.75, 5.2], [3.42, 5.08, 7.28], [3.83, 10.07, 1.11], [7.31, 8.47, 7.53], [5.9, 9.73, 2.74], [7.85, 7.42, 2.16], [4.11, 10.9, 5.09], [4.95, 7.18, 8.73], [7.52, 10.13, 4.62], [10.36, 10.48, 4.61], [0.58, 2.85, 0.69], [2.81, 7.64, 2.42]], "La": [[6.63, 4.36, 6.9], [1.16, 0.04, 10.77], [1.46, 7.83, 5.26], [1.29, 0.38, 3.08], [3.2, 9.72, 7.94], [3.19, 4.61, 11.19], [0.89, 6.45, 8.59], [3.0, 4.12, 4.22], [6.43, 9.55, 10.69], [10.6, 2.85, 8.62], [9.1, 6.77, 5.32], [7.03, 3.91, 3.15], [5.17, 7.49, 4.96], [10.12, 8.54, 10.98], [6.57, 2.72, 10.46], [8.9, 0.68, 1.71], [10.69, 3.89, 3.65], [6.58, 0.63, 7.26], [3.32, 2.14, 8.35], [4.45, 1.7, 1.69], [10.55, 9.78, 7.57]], "O": [[3.27, 7.36, 9.28], [2.55, 0.07, 9.04], [4.9, 6.04, 7.43], [2.13, 3.27, 1.51], [9.05, 0.99, 7.89], [10.31, 5.07, 7.93], [7.53, 8.8, 5.79], [9.28, 7.77, 3.11], [3.53, 0.53, 3.83], [4.32, 0.17, 6.72], [7.71, 5.69, 1.75], [0.8, 2.42, 10.39], [6.77, 2.12, 1.42], [8.79, 11.26, 5.23], [8.11, 9.65, 8.53], [9.01, 1.89, 10.65], [10.58, 10.7, 2.94], [2.89, 4.49, 8.83], [3.97, 9.01, 2.51], [3.95, 3.75, 6.29], [6.07, 7.23, 10.03], [0.2, 0.0, 5.47], [6.69, 0.31, 9.65], [0.83, 5.39, 10.62], [1.14, 2.5, 4.44], [8.85, 4.71, 4.64], [2.14, 5.96, 6.51], [8.96, 2.19, 3.49], [9.42, 6.02, 10.61], [1.13, 8.77, 10.59], [10.25, 2.48, 5.87], [10.65, 10.69, 9.68], [4.19, 2.42, 10.78], [3.32, 9.34, 5.51], [7.61, 10.35, 2.91], [10.77, 4.05, 1.18], [6.41, 8.02, 2.99], [5.54, 8.65, 7.86], [5.46, 10.69, 1.31], [7.68, 4.82, 9.3], [1.06, 2.1, 7.43], [10.18, 7.66, 8.74], [7.25, 2.29, 5.73], [11.28, 6.22, 4.1], [4.75, 3.48, 3.1], [8.57, 10.41, 11.4], [2.92, 6.98, 0.8], [10.92, 6.96, 1.16], [2.65, 11.32, 1.18], [7.93, 6.81, 7.55], [3.24, 6.59, 3.79], [5.8, 2.55, 8.19], [6.33, 5.63, 4.93], [7.77, 7.92, 0.46], [5.68, 4.75, 0.0], [1.16, 8.69, 7.45], [1.19, 8.3, 2.88], [5.71, 10.29, 4.52], [0.01, 1.32, 1.36], [3.89, 9.36, 10.94], [10.55, 8.88, 5.34]], "Zr": [[8.77, 0.19, 9.72], [7.22, 5.94, 11.1]]}}, "density": {"method": "The volume that VASP's r²SCAN+rVV10 gave after the learned potential's quench.", "known_error": "It was 4% from the measured density (root mean square) in 45 oxide glasses and dense films.", "g_per_cm3": 5.07}, "thermal_conductivity": {"method": "Calculated by the harmonic theory of Allen and Feldman, in r²SCAN+rVV10 without spin, by our plane-wave PAW DFT code. That relaxed the cell's atoms again at its volume, to 0.003 eV/Å, and found its force constants by perturbation theory, at 500 eV and Γ. They were interpolated to 4×4×4 wavevectors, with the long-ranged forces of the Born charges. A mode's diffusivity sums its couplings to the others by the heat flux, and we gave that sum's delta function a Gaussian's standard deviation of 1 meV, which is four spacings of the lower half of the modes. The modes have Bose–Einstein statistics, and the structure is frozen at every temperature. Anharmonicity, the long free paths of sound waves, any electrons' heat and a film's interfaces are left out.", "known_error": "It usually reads low, and it failed its check on films. For about 55 bulk oxide glasses at room temperature, it gave a median 0.8 of the measured value, and 0.65 to 1.1 for eight in ten. About a quarter of those were measured as diffusivities, which we multiplied by our own heat capacities. For 19 oxide and nitride films the median was 0.8 too, but that range was 0.5 to 1.6, and it predicted the changes between one laboratory's films no better than assuming none. In–Zn and In–Ga–Zn oxides read 0.45 to 0.75, and no oxide of Hf or Zr could be checked. Other temperatures are nearly unchecked, and the cold values can be much lower still, as Si₃N₄'s was at 100 K.", "cautions": ["Some of these results are doubtful; see the notes after them."], "at_300_k_w_per_m_k": 0.738, "along_x_y_and_z_at_300_k_w_per_m_k": [0.778, 0.717, 0.721], "by_temperature_w_per_m_k": {"100 K": 0.388, "150 K": 0.527, "200 K": 0.624, "250 K": 0.691, "300 K": 0.738, "400 K": 0.796, "500 K": 0.828, "600 K": 0.847}, "notes_on_the_results": {"cautions": ["In this cell, some interpolated modes away from Γ are imaginary, and are left out."]}}, "dielectric_response": {"method": "Perturbation theory in r²SCAN+rVV10 by our DFT code, on a shifted 2×2×2 mesh, with the ions' part from the harmonic modes at Γ. One soft mode can dominate that part in a cell.", "known_error": "These weren't themselves checked against measurements. In 356 oxide cells both constants were a median 2% above those of a method in VASP, whose static constant erred by about 25% against measured oxides. That one was 1.6 to 1.8 times too high for five of nine films with much La or Zr, and only 0.4 to 0.6 of the four highest measured constants, those of Nb₂O₅, SrTa₂O₆, LaLuO₃ and a bismuth borate.", "electronic_dielectric_constant": 3.63, "static_dielectric_constant": 23.4, "mean_born_charges_e": {"Al": 2.67, "La": 3.99, "O": -2.26, "Zr": 4.36}}, "run_times": ["r²SCAN+rVV10 relaxation, perturbation theory with a field and Allen–Feldman sums in our DFT code (101 atoms): 841 s on 16 vCPUs (AMD EPYC)."]}